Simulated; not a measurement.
{"series": "Monolayers with Sn on the site of an anion", "what_changes": "the host", "about": "These values are gathered from the members' own records, and the series may have further members that aren't given here. A pair of members is compared in the methods that have both. The methods disagree on it if two put it in opposite orders, each by more than any stated margin, and it's otherwise too close to tell if one is within that margin. Signs are counted likewise. A percentage is null where the mean size is within the margin. Agreement between methods doesn't show that they're right.", "quantities": [{"quantity": "the neutral defect's formation energy, with every element from its own phase, in eV", "methods_and_checks": ["Plane-wave DFT, of single defects or pairs in free-standing monolayers, in cells of 72 to 252 sites at Γ, with no spin–orbit coupling. Each charge's lowest shape and spin was searched for, and charged cells are corrected to a lone defect. HSE06, r²SCAN+rVV10 and rev-vdW-DF2 are relaxed on their own lattices. The screened hybrid, whose exact exchange follows the sheet's screening, is a single point on HSE06's structure. X_Y is X on a site of Y, v a vacancy, ad an adatom and i an interstitial. The levels missed their lab check, by about 15% of the gap against 12 that were measured on substrates, and ordered those no better than chance. HSE06's type of doping was right in 24 of 26 cases. No formation energy was checked against a measurement."], "members": [{"member": "Sn_S in MoS₂", "HSE06": 2.93, "r²SCAN+rVV10": 2.99, "rev-vdW-DF2": 2.8}, {"member": "Sn_S in WS₂", "HSE06": 3.5, "r²SCAN+rVV10": 3.48, "rev-vdW-DF2": 3.24}, {"member": "Sn_Se in WSe₂", "HSE06": 3.22, "r²SCAN+rVV10": 3.15, "rev-vdW-DF2": 2.87}, {"member": "Sn_Se in MoSe₂", "HSE06": 2.78, "r²SCAN+rVV10": 2.79, "rev-vdW-DF2": 2.56}, {"member": "Sn_Te in MoTe₂", "note": "At the charge 0, r²SCAN+rVV10 has another shape or spin than HSE06, and rev-vdW-DF2 starts from that.", "HSE06": 2.21, "r²SCAN+rVV10": 2.16, "rev-vdW-DF2": 1.98}, {"member": "Sn_N in h-BN", "note": "The defect bends or strains the whole cell, so its energies depend on the cell's size, and a substrate would change them.", "HSE06": 8.62, "r²SCAN+rVV10": 8.59, "rev-vdW-DF2": 8.2}, {"member": "Sn_Se in InSe", "HSE06": 2.76, "r²SCAN+rVV10": 2.87, "rev-vdW-DF2": 2.41}, {"member": "Sn_S in HfS₂", "note": "The defect overlaps its images, so this value depends on the cell's size. In r²SCAN+rVV10 it moves by +0.21 eV from Γ to the zone's boundary. In r²SCAN+rVV10 and rev-vdW-DF2 a carrier spreads over the cell, unlike in HSE06. At the charge 0, r²SCAN+rVV10 has another shape or spin than HSE06, and rev-vdW-DF2 starts from that.", "HSE06": 4.57, "r²SCAN+rVV10": 4.45, "rev-vdW-DF2": 3.62}, {"member": "Sn_S in ZrS₂", "note": "A carrier spreads over the cell, so this value depends on the cell's size. In r²SCAN+rVV10 it moves by +0.20 eV from Γ to the zone's boundary.", "HSE06": 3.97, "r²SCAN+rVV10": 3.76, "rev-vdW-DF2": 3.01}, {"member": "Sn_Se in HfSe₂", "note": "A carrier spreads over the cell, so this value depends on the cell's size. In r²SCAN+rVV10 it moves by +0.30 eV from Γ to the zone's boundary.", "HSE06": 4.17, "r²SCAN+rVV10": 3.96, "rev-vdW-DF2": 3.04}, {"member": "Sn_Se in ZrSe₂", "note": "A carrier spreads over the cell, so this value depends on the cell's size. In r²SCAN+rVV10 it moves by +0.28 eV from Γ to the zone's boundary.", "HSE06": 3.5, "r²SCAN+rVV10": 3.31, "rev-vdW-DF2": 2.46}, {"member": "Sn_Se in PtSe₂", "note": "At the charge 0, r²SCAN+rVV10 has another shape or spin than HSE06, and rev-vdW-DF2 starts from that.", "HSE06": 1.62, "r²SCAN+rVV10": 1.52, "rev-vdW-DF2": 1.25}, {"member": "Sn_S in SnS₂", "HSE06": 1.92, "r²SCAN+rVV10": 2.12, "rev-vdW-DF2": 1.3}, {"member": "Sn_Se in SnSe₂", "note": "The defect overlaps its images, so this value depends on the cell's size. In r²SCAN+rVV10 it moves by +0.14 eV from Γ to the zone's boundary.", "HSE06": 1.21, "r²SCAN+rVV10": 1.36, "rev-vdW-DF2": 0.55}, {"member": "Sn_Se in PdSe₂", "note": "The defect bends or strains the whole cell, so its energies depend on the cell's size, and a substrate would change them.", "HSE06": 0.88, "r²SCAN+rVV10": 0.86, "rev-vdW-DF2": 0.68}, {"member": "Sn_Se in GaSe", "HSE06": 3.13, "r²SCAN+rVV10": 3.22, "rev-vdW-DF2": 2.77}, {"member": "Sn_S in GaS", "note": "At the charge 0, r²SCAN+rVV10 has another shape or spin than HSE06, and rev-vdW-DF2 starts from that.", "HSE06": 3.87, "r²SCAN+rVV10": 3.92, "rev-vdW-DF2": 3.32}, {"member": "Sn_O in SnO", "note": "At the charge 0 the same atoms were 0.3 eV lower as another defect, in HSE06, which isn't counted. The defect bends or strains the whole cell, so its energies depend on the cell's size, and a substrate would change them.", "HSE06": 5.45, "r²SCAN+rVV10": 5.9, "rev-vdW-DF2": 5.36}, {"member": "Sn_S in SnS", "HSE06": 2.66, "r²SCAN+rVV10": 2.76, "rev-vdW-DF2": 2.58}, {"member": "Sn_Se in SnSe", "HSE06": 2.44, "r²SCAN+rVV10": 2.4, "rev-vdW-DF2": 2.17}, {"member": "Sn_Se in GeSe", "note": "At the charge 0 the same atoms were 0.4 eV lower as another defect, in HSE06, which isn't counted.", "HSE06": 2.1, "r²SCAN+rVV10": 2.05, "rev-vdW-DF2": 2.01}, {"member": "Sn_S in WSSe", "HSE06": 3.54, "r²SCAN+rVV10": 3.53, "rev-vdW-DF2": 3.28}, {"member": "Sn_Se in WSSe", "HSE06": 3.11, "r²SCAN+rVV10": 3.03, "rev-vdW-DF2": 2.78}, {"member": "Sn_S in PdS₂", "note": "The defect bends or strains the whole cell, so its energies depend on the cell's size, and a substrate would change them.", "HSE06": 1.22, "r²SCAN+rVV10": 1.2, "rev-vdW-DF2": 1.03}], "agreement": {"margin": 0.1, "all methods": {"on_each_member's_sign": {"agree": 24, "disagree": 0}, "on_each_pair's_order": {"agree": 242, "disagree": 13, "too_close_to_tell": 21}}, "r²SCAN+rVV10 against HSE06": {"on_each_member's_sign": {"agree": 24, "disagree": 0}, "on_each_pair's_order": {"agree": 261, "disagree": 0, "too_close_to_tell": 15}, "mean_difference": 0.0, "mean_absolute_difference_as_percent_of_the_mean_size": 3.2, "mean_absolute_difference_in_changes_between_members_as_percent_of_their_mean_size": 9.2}, "rev-vdW-DF2 against HSE06": {"on_each_member's_sign": {"agree": 24, "disagree": 0}, "on_each_pair's_order": {"agree": 244, "disagree": 11, "too_close_to_tell": 21}, "mean_difference": -0.421, "mean_absolute_difference_as_percent_of_the_mean_size": 13.4, "mean_absolute_difference_in_changes_between_members_as_percent_of_their_mean_size": 20.4}}}, {"quantity": "the (+1/0) level, in eV above the middle of each method's own gap", "methods_and_checks": ["Plane-wave DFT, of single defects or pairs in free-standing monolayers, in cells of 72 to 252 sites at Γ, with no spin–orbit coupling. Each charge's lowest shape and spin was searched for, and charged cells are corrected to a lone defect. HSE06, r²SCAN+rVV10 and rev-vdW-DF2 are relaxed on their own lattices. The screened hybrid, whose exact exchange follows the sheet's screening, is a single point on HSE06's structure. X_Y is X on a site of Y, v a vacancy, ad an adatom and i an interstitial. The levels missed their lab check, by about 15% of the gap against 12 that were measured on substrates, and ordered those no better than chance. HSE06's type of doping was right in 24 of 26 cases. No formation energy was checked against a measurement."], "members": [{"member": "Sn_S in MoS₂", "note": "HSE06's gap is 2.22 eV.", "HSE06": -0.73, "screened hybrid": -0.7, "r²SCAN+rVV10": -0.71, "rev-vdW-DF2": -0.64}, {"member": "Sn_S in WS₂", "note": "HSE06's gap is 2.36 eV.", "HSE06": -0.82, "screened hybrid": -0.82, "r²SCAN+rVV10": -0.81, "rev-vdW-DF2": -0.75}, {"member": "Sn_Se in WSe₂", "note": "HSE06's gap is 2.08 eV.", "HSE06": -0.86, "screened hybrid": -0.85, "r²SCAN+rVV10": -0.83, "rev-vdW-DF2": -0.75}, {"member": "Sn_Se in MoSe₂", "note": "HSE06's gap is 1.98 eV.", "HSE06": -0.79, "screened hybrid": -0.76, "r²SCAN+rVV10": -0.75, "rev-vdW-DF2": -0.66}, {"member": "Sn_Te in MoTe₂", "note": "HSE06's gap is 1.57 eV. At the charge 0, r²SCAN+rVV10 has another shape or spin than HSE06, and rev-vdW-DF2 starts from that.", "HSE06": -0.71, "screened hybrid": -0.66, "r²SCAN+rVV10": -0.68, "rev-vdW-DF2": -0.57}, {"member": "Sn_N in h-BN", "note": "HSE06's gap is 5.67 eV.", "HSE06": -1.51, "screened hybrid": -1.46, "r²SCAN+rVV10": -1.86, "rev-vdW-DF2": -1.5}, {"member": "Sn_Se in InSe", "note": "HSE06's gap is 2.27 eV.", "HSE06": -0.8, "screened hybrid": -0.81, "r²SCAN+rVV10": -0.84, "rev-vdW-DF2": -0.67}, {"member": "Sn_S in HfS₂", "note": "HSE06's gap is 2.18 eV. A carrier spreads over the cell at one of the two charges, so this value depends on the cell's size. In r²SCAN+rVV10 it moves by +0.07 eV from Γ to the zone's boundary. At the charge 0, r²SCAN+rVV10 has another shape or spin than HSE06, and rev-vdW-DF2 starts from that.", "HSE06": 0.75, "screened hybrid": 0.53, "r²SCAN+rVV10": 0.6, "rev-vdW-DF2": 0.41}, {"member": "Sn_S in ZrS₂", "note": "HSE06's gap is 2.05 eV. A carrier spreads over the cell, so this is a shallow, band-like level whose depth is mostly set by the cell's size, above all in the screened hybrid. In r²SCAN+rVV10 it moves by +0.03 eV from Γ to the zone's boundary.", "HSE06": 0.79, "screened hybrid": 0.79, "r²SCAN+rVV10": 0.57, "rev-vdW-DF2": 0.38}, {"member": "Sn_Se in HfSe₂", "note": "HSE06's gap is 1.36 eV. A carrier spreads over the cell, so this is a shallow, band-like level whose depth is mostly set by the cell's size, above all in the screened hybrid. In r²SCAN+rVV10 it moves by +0.02 eV from Γ to the zone's boundary.", "HSE06": 0.46, "screened hybrid": 0.47, "r²SCAN+rVV10": 0.29, "rev-vdW-DF2": 0.1}, {"member": "Sn_Se in ZrSe₂", "note": "HSE06's gap is 1.21 eV. A carrier spreads over the cell, so this is a shallow, band-like level whose depth is mostly set by the cell's size, above all in the screened hybrid. In r²SCAN+rVV10 it moves by +0.03 eV from Γ to the zone's boundary.", "HSE06": 0.41, "screened hybrid": 0.4, "r²SCAN+rVV10": 0.26, "rev-vdW-DF2": 0.08}, {"member": "Sn_Se in PtSe₂", "note": "HSE06's gap is 1.98 eV. At the charge 0, r²SCAN+rVV10 has another shape or spin than HSE06, and rev-vdW-DF2 starts from that.", "HSE06": -0.71, "screened hybrid": -0.61, "r²SCAN+rVV10": -0.59, "rev-vdW-DF2": -0.48}, {"member": "Sn_S in SnS₂", "note": "HSE06's gap is 2.52 eV. At the charge +1 the same atoms were 0.3 eV lower as another defect, in r²SCAN+rVV10's rough search, though against the neutral state the counted one then gained most of that in the main cell.", "HSE06": 0.07, "screened hybrid": 0.11, "r²SCAN+rVV10": 0.06, "rev-vdW-DF2": -0.07}, {"member": "Sn_Se in SnSe₂", "note": "HSE06's gap is 1.52 eV. In rev-vdW-DF2 a carrier spreads over the cell, unlike in HSE06.", "HSE06": 0.03, "screened hybrid": 0.07, "r²SCAN+rVV10": 0.02, "rev-vdW-DF2": -0.05}, {"member": "Sn_Se in PdSe₂", "note": "HSE06's gap is 2.21 eV.", "HSE06": -1.32, "screened hybrid": -1.26}, {"member": "Sn_Se in GaSe", "note": "HSE06's gap is 2.85 eV.", "HSE06": -1.15, "screened hybrid": -1.17, "r²SCAN+rVV10": -1.19, "rev-vdW-DF2": -0.93}, {"member": "Sn_S in GaS", "note": "HSE06's gap is 3.24 eV. At the charge 0, r²SCAN+rVV10 has another shape or spin than HSE06, and rev-vdW-DF2 starts from that.", "HSE06": -0.97, "screened hybrid": -1.16, "r²SCAN+rVV10": -0.97, "rev-vdW-DF2": -0.91}, {"member": "Sn_O in SnO", "note": "HSE06's gap is 3.99 eV. At the charge +1 the same atoms were 0.2 eV lower as another defect, in r²SCAN+rVV10's rough search, which isn't counted. At the charge 0 the same atoms were 0.3 eV lower as another defect, in HSE06, which isn't counted.", "HSE06": -0.66, "screened hybrid": -0.66, "r²SCAN+rVV10": -0.7, "rev-vdW-DF2": -0.67}, {"member": "Sn_S in SnS", "note": "HSE06's gap is 2.23 eV.", "HSE06": -0.48, "screened hybrid": -0.5, "r²SCAN+rVV10": -0.52, "rev-vdW-DF2": -0.36}, {"member": "Sn_Se in SnSe", "note": "HSE06's gap is 1.60 eV. In HSE06 the charge +1 is never the lowest (negative U).", "HSE06": -0.46, "screened hybrid": -0.51, "r²SCAN+rVV10": -0.5, "rev-vdW-DF2": -0.37}, {"member": "Sn_Se in GeSe", "note": "HSE06's gap is 1.91 eV. At the charge 0 the same atoms were 0.4 eV lower as another defect, in HSE06, which isn't counted.", "HSE06": -0.92, "screened hybrid": -0.95, "r²SCAN+rVV10": -0.89, "rev-vdW-DF2": -0.74}, {"member": "Sn_S in WSSe", "note": "HSE06's gap is 2.24 eV.", "HSE06": -0.8, "screened hybrid": -0.79, "r²SCAN+rVV10": -0.78, "rev-vdW-DF2": -0.71}, {"member": "Sn_Se in WSSe", "note": "HSE06's gap is 2.24 eV.", "HSE06": -0.85, "screened hybrid": -0.85, "r²SCAN+rVV10": -0.83, "rev-vdW-DF2": -0.76}, {"member": "Sn_S in PdS₂", "note": "HSE06's gap is 2.19 eV. At the charge +1, r²SCAN+rVV10 has another shape or spin than HSE06, and rev-vdW-DF2 starts from that. At the charge +1 the carrier is lower when spread over the cell in r²SCAN+rVV10, where a higher state that holds it is counted.", "HSE06": -1.34, "screened hybrid": -1.25, "r²SCAN+rVV10": -1.34, "rev-vdW-DF2": -1.25}], "agreement": {"margin": 0.1, "all methods": {"on_each_member's_sign": {"agree": 20, "disagree": 0, "too_close_to_tell": 4}, "on_each_pair's_order": {"agree": 217, "disagree": 0, "too_close_to_tell": 59}}, "screened hybrid against HSE06": {"on_each_member's_sign": {"agree": 22, "disagree": 0, "too_close_to_tell": 2}, "on_each_pair's_order": {"agree": 228, "disagree": 0, "too_close_to_tell": 48}, "mean_difference": -0.00125, "mean_absolute_difference_as_percent_of_the_mean_size": 5.8, "mean_absolute_difference_in_changes_between_members_as_percent_of_their_mean_size": 10.1}, "r²SCAN+rVV10 against HSE06": {"on_each_member's_sign": {"agree": 21, "disagree": 0, "too_close_to_tell": 2}, "on_each_pair's_order": {"agree": 209, "disagree": 0, "too_close_to_tell": 44}, "mean_difference": -0.0409, "mean_absolute_difference_as_percent_of_the_mean_size": 9.3, "mean_absolute_difference_in_changes_between_members_as_percent_of_their_mean_size": 15.2}, "rev-vdW-DF2 against HSE06": {"on_each_member's_sign": {"agree": 19, "disagree": 0, "too_close_to_tell": 4}, "on_each_pair's_order": {"agree": 202, "disagree": 0, "too_close_to_tell": 51}, "mean_difference": 0.00783, "mean_absolute_difference_as_percent_of_the_mean_size": 20.6, "mean_absolute_difference_in_changes_between_members_as_percent_of_their_mean_size": 29.1}}}, {"quantity": "the (0/-1) level, in eV above the middle of each method's own gap", "methods_and_checks": ["Plane-wave DFT, of single defects or pairs in free-standing monolayers, in cells of 72 to 252 sites at Γ, with no spin–orbit coupling. Each charge's lowest shape and spin was searched for, and charged cells are corrected to a lone defect. HSE06, r²SCAN+rVV10 and rev-vdW-DF2 are relaxed on their own lattices. The screened hybrid, whose exact exchange follows the sheet's screening, is a single point on HSE06's structure. X_Y is X on a site of Y, v a vacancy, ad an adatom and i an interstitial. The levels missed their lab check, by about 15% of the gap against 12 that were measured on substrates, and ordered those no better than chance. HSE06's type of doping was right in 24 of 26 cases. No formation energy was checked against a measurement."], "members": [{"member": "Sn_S in MoS₂", "note": "HSE06's gap is 2.22 eV.", "HSE06": 0.51, "screened hybrid": 0.52, "r²SCAN+rVV10": 0.45, "rev-vdW-DF2": 0.4}, {"member": "Sn_S in WS₂", "note": "HSE06's gap is 2.36 eV.", "HSE06": 0.41, "screened hybrid": 0.43, "r²SCAN+rVV10": 0.4, "rev-vdW-DF2": 0.34}, {"member": "Sn_Se in WSe₂", "note": "HSE06's gap is 2.08 eV.", "HSE06": 0.23, "screened hybrid": 0.25, "r²SCAN+rVV10": 0.23, "rev-vdW-DF2": 0.2}, {"member": "Sn_Se in MoSe₂", "note": "HSE06's gap is 1.98 eV.", "HSE06": 0.33, "screened hybrid": 0.35, "r²SCAN+rVV10": 0.31, "rev-vdW-DF2": 0.25}, {"member": "Sn_Te in MoTe₂", "note": "HSE06's gap is 1.57 eV. At the charge 0, r²SCAN+rVV10 has another shape or spin than HSE06, and rev-vdW-DF2 starts from that.", "HSE06": 0.15, "screened hybrid": 0.2, "r²SCAN+rVV10": 0.14, "rev-vdW-DF2": 0.2}, {"member": "Sn_N in h-BN", "note": "HSE06's gap is 5.67 eV.", "HSE06": 0.81, "screened hybrid": 1.04, "r²SCAN+rVV10": 0.54, "rev-vdW-DF2": 0.69}, {"member": "Sn_Se in InSe", "note": "HSE06's gap is 2.27 eV.", "HSE06": 0.84, "screened hybrid": 0.74, "r²SCAN+rVV10": 0.67, "rev-vdW-DF2": 0.82}, {"member": "Sn_S in HfS₂", "note": "HSE06's gap is 2.18 eV. The defect overlaps its images, so this value depends on the cell's size. In r²SCAN+rVV10 it moves by -0.30 eV from Γ to the zone's boundary. In r²SCAN+rVV10 and r²SCAN+rVV10 with spin–orbit coupling a carrier spreads over the cell, unlike in HSE06. At the charge 0, r²SCAN+rVV10 has another shape or spin than HSE06, and rev-vdW-DF2 starts from that. At the charge -1 the carrier is lower when spread over the cell in r²SCAN+rVV10, where a higher state that holds it is counted.", "HSE06": 1.18, "screened hybrid": 1.13, "r²SCAN+rVV10": 1.14}, {"member": "Sn_S in ZrS₂", "note": "HSE06's gap is 2.05 eV. A carrier spreads over the cell at one of the two charges, so this value depends on the cell's size. In r²SCAN+rVV10 it moves by -0.28 eV from Γ to the zone's boundary. At the charge -1 the carrier is lower when spread over the cell in r²SCAN+rVV10, where a higher state that holds it is counted. In HSE06 the charge -1 is never the lowest (negative U).", "HSE06": 1.43, "screened hybrid": 1.2, "r²SCAN+rVV10": 1.48}, {"member": "Sn_Se in HfSe₂", "note": "HSE06's gap is 1.36 eV. A carrier spreads over the cell at one of the two charges, so this value depends on the cell's size. In r²SCAN+rVV10 it moves by -0.34 eV from Γ to the zone's boundary. At the charge -1 the carrier is lower when spread over the cell in r²SCAN+rVV10, where a higher state that holds it is counted.", "HSE06": 0.76, "screened hybrid": 0.51, "r²SCAN+rVV10": 0.79}, {"member": "Sn_Se in ZrSe₂", "note": "HSE06's gap is 1.21 eV. A carrier spreads over the cell at one of the two charges, so this value depends on the cell's size. In r²SCAN+rVV10 it moves by -0.33 eV from Γ to the zone's boundary. At the charge -1 the carrier is lower when spread over the cell in r²SCAN+rVV10, where a higher state that holds it is counted. In HSE06 the charge -1 is never the lowest (negative U).", "HSE06": 1.13, "screened hybrid": 0.97, "r²SCAN+rVV10": 1.16}, {"member": "Sn_Se in PtSe₂", "note": "HSE06's gap is 1.98 eV. At the charge 0, r²SCAN+rVV10 has another shape or spin than HSE06, and rev-vdW-DF2 starts from that.", "HSE06": 0.16, "screened hybrid": 0.2, "r²SCAN+rVV10": 0.25, "rev-vdW-DF2": 0.33}, {"member": "Sn_S in SnS₂", "note": "HSE06's gap is 2.52 eV.", "HSE06": 1.29, "screened hybrid": 1.25, "r²SCAN+rVV10": 1.15, "rev-vdW-DF2": 1.02}, {"member": "Sn_Se in SnSe₂", "note": "HSE06's gap is 1.52 eV.", "HSE06": 1.02, "screened hybrid": 0.99}, {"member": "Sn_Se in PdSe₂", "note": "HSE06's gap is 2.21 eV.", "HSE06": 0.77, "screened hybrid": 0.69, "r²SCAN+rVV10": 0.63, "rev-vdW-DF2": 0.63}, {"member": "Sn_Se in GaSe", "note": "HSE06's gap is 2.85 eV.", "HSE06": 0.51, "screened hybrid": 0.38, "r²SCAN+rVV10": 0.28, "rev-vdW-DF2": 0.54}, {"member": "Sn_S in GaS", "note": "HSE06's gap is 3.24 eV. At the charge 0, r²SCAN+rVV10 has another shape or spin than HSE06, and rev-vdW-DF2 starts from that. At the charge -1, r²SCAN+rVV10 has another shape or spin than HSE06, and rev-vdW-DF2 starts from that.", "HSE06": 0.34, "screened hybrid": 0.28, "r²SCAN+rVV10": 0.22, "rev-vdW-DF2": 0.31}, {"member": "Sn_O in SnO", "note": "HSE06's gap is 3.99 eV. At the charge 0 the same atoms were 0.3 eV lower as another defect, in HSE06, which isn't counted.", "HSE06": 0.43, "screened hybrid": 0.27, "r²SCAN+rVV10": 0.43, "rev-vdW-DF2": 0.58}, {"member": "Sn_S in SnS", "note": "HSE06's gap is 2.23 eV.", "HSE06": 0.41, "screened hybrid": 0.28, "r²SCAN+rVV10": 0.26, "rev-vdW-DF2": 0.37}, {"member": "Sn_Se in SnSe", "note": "HSE06's gap is 1.60 eV.", "HSE06": 0.21, "screened hybrid": 0.11, "r²SCAN+rVV10": 0.14, "rev-vdW-DF2": 0.24}, {"member": "Sn_Se in GeSe", "note": "HSE06's gap is 1.91 eV. At the charge 0 the same atoms were 0.4 eV lower as another defect, in HSE06, which isn't counted.", "HSE06": 0.44, "screened hybrid": 0.36, "r²SCAN+rVV10": 0.4, "rev-vdW-DF2": 0.14}, {"member": "Sn_S in WSSe", "note": "HSE06's gap is 2.24 eV.", "HSE06": 0.38, "screened hybrid": 0.39, "r²SCAN+rVV10": 0.37, "rev-vdW-DF2": 0.33}, {"member": "Sn_Se in WSSe", "note": "HSE06's gap is 2.24 eV.", "HSE06": 0.29, "screened hybrid": 0.31, "r²SCAN+rVV10": 0.29, "rev-vdW-DF2": 0.24}, {"member": "Sn_S in PdS₂", "note": "HSE06's gap is 2.19 eV.", "HSE06": 0.73, "screened hybrid": 0.65, "r²SCAN+rVV10": 0.57, "rev-vdW-DF2": 0.57}], "agreement": {"margin": 0.1, "all methods": {"on_each_member's_sign": {"agree": 24, "disagree": 0}, "on_each_pair's_order": {"agree": 172, "disagree": 16, "too_close_to_tell": 88}}, "screened hybrid against HSE06": {"on_each_member's_sign": {"agree": 24, "disagree": 0}, "on_each_pair's_order": {"agree": 199, "disagree": 0, "too_close_to_tell": 77}, "mean_difference": -0.0525, "mean_absolute_difference_as_percent_of_the_mean_size": 14.2, "mean_absolute_difference_in_changes_between_members_as_percent_of_their_mean_size": 26.6}, "r²SCAN+rVV10 against HSE06": {"on_each_member's_sign": {"agree": 23, "disagree": 0}, "on_each_pair's_order": {"agree": 181, "disagree": 0, "too_close_to_tell": 72}, "mean_difference": -0.0626, "mean_absolute_difference_as_percent_of_the_mean_size": 13.4, "mean_absolute_difference_in_changes_between_members_as_percent_of_their_mean_size": 25.3}, "rev-vdW-DF2 against HSE06": {"on_each_member's_sign": {"agree": 19, "disagree": 0}, "on_each_pair's_order": {"agree": 99, "disagree": 2, "too_close_to_tell": 70}, "mean_difference": -0.0547, "mean_absolute_difference_as_percent_of_the_mean_size": 20.6, "mean_absolute_difference_in_changes_between_members_as_percent_of_their_mean_size": 42.8}}}]}